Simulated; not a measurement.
{"formula": "PtGe", "space_group": "Pnma", "property": "relaxed structure and ground state", "method": {"name": "AM05", "program": "VASP 6.6.1", "in_general": "The crystal is relaxed with density functional theory in VASP, a plane-wave PAW code, using AM05, a GGA functional, with spin. DFT starts from a learned potential's guess (PET-MAD or PET-OMat) where that lies near the starting structure, and from the starting structure too where the guess goes far. A few collinear magnetic orders are tried wherever a moment survives, and the relaxation keeps the starting symmetry unless such an order lowers it. All this is at 0 K, for perfectly ordered crystals, without zero-point energy, spin–orbit coupling, a Hubbard U or long-range dispersion forces. VASP gives the energies, forces and stresses, and our own optimiser moves the atoms and the cell, with the stress corrected for the finite cutoff."}, "values": {"volume_Å3_per_atom": 16.07, "density_g_per_cm3": 13.83, "formation_energy_eV_per_atom": -0.502, "band_gap_eV": 0.0, "magnetic_order": "none"}, "structure": {"cell": {"a": 5.718, "b": 3.701, "c": 6.076}, "sites": [["Pt", "4c", -0.001, 0.25, 0.1907], ["Ge", "4c", 0.3158, 0.25, 0.9115]], "relaxed_in": "AM05", "starting_structure": "a measured one from the Crystallography Open Database", "before_relaxation": {"space_group": "Pnma", "cell": {"a": 5.719, "b": 3.697, "c": 6.084}, "sites": [["Pt", "4c", 0.0005, 0.25, 0.1908], ["Ge", "4c", 0.315, 0.25, 0.91]]}}, "measured": ["Measured at an unlisted temperature: a = 5.719 Å, b = 3.697 Å and c = 6.084 Å (Graeber et al., Acta Crystallographica B 29, 1991, 1973; COD 2107071). The relaxed volume is the same. In the measured cell, the relaxed fractional coordinates put every atom within 0.01 Å of its measured place."], "notes_on_the_results": {"notes": ["Relaxed PtGe: space group Pnma, 8 atoms in the primitive cell, 16.07 Å³ per atom, 13.83 g/cm³", "Neighbours: Pt has 6 Ge at 2.48 to 2.66 Å and 4 Pt (2 at 2.95 and 2 at 2.97 Å). Ge has 6 Pt at 2.48 to 2.66 Å. The shortest Ge–Ge distance is 3.00 Å.", "Formation energy: −0.502 eV per atom, from fcc Pt (space group Fm-3m) and Ge (space group Fd-3m).", "Magnetism: no moments. No lower state came from starting with parallel spins.", "Band gap (AM05): none, so it is a metal. Its electrons could fill whole bands, but these overlap the next by at least 1.53 eV. The density of states at the Fermi level, averaged over about 0.1 eV, is 0.25 per eV per atom."]}, "run_times": {"this_calculation": ["VASP, AM05 single point, 4 runs (8 atoms): from 29 s (180 k-points, light settings) to 44 s (180 k-points, spin-polarised, light settings) on 16 vCPUs, summing to 2.6 min.", "The learned potential PET-OMat, finite-difference Hessian to precondition DFT's relaxation, 2 runs (8 atoms): 10 s each on 4 vCPUs (AMD EPYC).", "VASP, AM05 relaxation, 2 runs (8 atoms, 4 steps): 2.4 min (144 k-points) and 3.2 min (350 k-points) on 16 vCPUs (AMD EPYC).", "VASP, AM05 single point with band energies (8 atoms, 350 k-points, bands at 176 k-points): 2.2 min on 16 vCPUs (AMD EPYC).", "Together these used 2.8 vCPU-hours."]}}